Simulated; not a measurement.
{"material": "amorphous Zr₀.₆Sn₀.₄O₂ on GaN", "family": "amorphous insulators on GaN and silicon carbide", "design": {"channel": "GaN", "host": "Zr", "guest": "Sn", "share": 0.4, "nitrogen": 0}, "what": "one cell of amorphous Zr₀.₆Sn₀.₄O₂", "formula": "Sn14Zr21O70", "method": "Quenched from the melt with the learned potential PET-MAD, which also gave the vibrations, and relaxed with its cell in r²SCAN (our DFT code). The gap with vibrations is from one snapshot, so its difference from the gap at rest is noisy. A gap is at Γ. It passes over one filled level for every 20 anions, and up to as many empty ones that are spread over fewer than ten atoms. The optical permittivity is from r²SCAN in VASP.", "check_against_measurements": {"summary": "Barriers for holes were compared with 18 photoemission values from three groups, mostly of simple oxides on GaN. A change of insulator within one group's values was 0.63 eV off, against 1.03 eV for predicting no change, but among the metal oxides alone it was hardly better than predicting no change. Barriers for electrons failed the same check (1.6 eV off, no better than no change), and oxynitrides, the interface's own dipole and the other properties are unchecked.", "properties": {"barrier for holes": {"bar": "missed, with an error in a change of 0.63 eV, where 0.5 was allowed and predicting no change gives 1.03", "least_change_taken_as_resolved": "0.65 eV"}}, "failed": {"barrier for electrons": "an error in a change of 1.63 eV, against a bar of 0.50 and 1.60 for predicting no change"}}, "known_limit": "Against 12 measured cases on GaN and SiC, ten of this method's conduction edges were within about 0.8 eV, as often high as low. MgO's was about 3 eV too low, and that of an oxide of Al and Ti 1.5 eV too high. So a change in the barrier for electrons between insulators was no better than predicting none.", "caveats": ["By our own rule, a cell is partly crystallised if its cations' strongest Bragg peak is over half a perfect crystal's. Glassy ones have 0.15 to 0.4 of it, and some lie between.", "The hybrid's gaps of these glasses can miss those of real films by about 2 eV either way. Silica's is 9.9 eV against a measured 8.9 (Afanas'ev and Stesmans, 2000), and MgO's barriers on GaN are 2.3 eV for holes and 0.1 for electrons, against a measured 1.2 and 2.8 (Supardan and colleagues, 2019)."], "quench_ps": 14.1, "partly_crystallised": false, "density_g_cm3": 5.455, "optical_permittivity_zz": 4.119, "gap_ev": {"r2scan": 3.548, "hse06": 4.589, "dielectric_dependent_pbe0": 5.269, "dielectric_dependent_pbe0_with_vibrations": 4.866}, "cations": {"Sn": {"anions_around": 5.786, "median_bond_angstrom": 2.061}, "Zr": {"anions_around": 6.333, "median_bond_angstrom": 2.141}}, "largest_force_left_ev_angstrom": 0.045, "structure_from_learned_potential": {"lattice_angstrom": [[11.3, 0.0, 0.0], [0.0, 11.3, 0.0], [0.0, 0.0, 11.3]], "sites_fractional": [["Sn", 0.6387, 0.0704, 0.9271], ["O", 0.0902, 0.3295, 0.1438], ["O", 0.363, 0.3225, 0.4061], ["Sn", 0.347, 0.828, 0.5305], ["O", 0.9362, 0.1308, 0.4509], ["O", 0.788, 0.3541, 0.7972], ["O", 0.8786, 0.4704, 0.1132], ["O", 0.1617, 0.5001, 0.01], ["O", 0.3472, 0.9694, 0.4254], ["O", 0.5313, 0.7105, 0.7933], ["O", 0.6255, 0.5314, 0.6998], ["O", 0.5005, 0.7109, 0.0808], ["O", 0.6259, 0.9895, 0.0926], ["O", 0.1068, 0.6808, 0.152], ["Zr", 0.4315, 0.3298, 0.9922], ["Sn", 0.0496, 0.5058, 0.1686], ["Zr", 0.884, 0.8964, 0.8353], ["O", 0.9678, 0.3601, 0.5955], ["Sn", 0.7106, 0.6645, 0.8025], ["Zr", 0.7745, 0.3686, 0.9857], ["O", 0.6999, 0.2028, 0.0417], ["Sn", 0.501, 0.8723, 0.1504], ["Zr", 0.2831, 0.369, 0.7062], ["O", 0.4632, 0.3768, 0.6535], ["O", 0.5613, 0.9526, 0.8153], ["O", 0.2324, 0.4972, 0.2319], ["O", 0.2393, 0.5027, 0.5843], ["Zr", 0.5596, 0.0473, 0.6498], ["O", 0.8504, 0.5846, 0.707], ["O", 0.4639, 0.5185, 0.4866], ["O", 0.1638, 0.8538, 0.5688], ["O", 0.352, 0.5216, 0.7964], ["Zr", 0.319, 0.6423, 0.1301], ["Sn", 0.6262, 0.3461, 0.7313], ["O", 0.0928, 0.9208, 0.3189], ["Zr", 0.7534, 0.1494, 0.4353], ["O", 0.783, 0.8022, 0.6922], ["O", 0.2623, 0.6829, 0.4493], ["O", 0.2718, 0.2009, 0.6583], ["Zr", 0.2522, 0.2936, 0.23], ["Sn", 0.3154, 0.0504, 0.0093], ["O", 0.7392, 0.7048, 0.4371], ["Sn", 0.1522, 0.6733, 0.5995], ["Zr", 0.0388, 0.8466, 0.1318], ["Zr", 0.2983, 0.5096, 0.4038], ["Zr", 0.5753, 0.1563, 0.1783], ["O", 0.2476, 0.2073, 0.0613], ["Zr", 0.5966, 0.5635, 0.0775], ["O", 0.0879, 0.1726, 0.848], ["O", 0.8905, 0.8688, 0.464], ["Zr", 0.5725, 0.6405, 0.3807], ["Zr", 0.4121, 0.8439, 0.8248], ["Sn", 0.0319, 0.9674, 0.4888], ["Zr", 0.988, 0.3182, 0.4289], ["O", 0.4754, 0.1457, 0.9882], ["O", 0.8009, 0.0389, 0.8724], ["O", 0.6002, 0.1722, 0.7732], ["O", 0.004, 0.8737, 0.9659], ["O", 0.4262, 0.5947, 0.2808], ["O", 0.4197, 0.0335, 0.1945], ["O", 0.2692, 0.9912, 0.8446], ["O", 0.654, 0.4705, 0.3951], ["O", 0.6625, 0.4011, 0.138], ["O", 0.0053, 0.6382, 0.5155], ["O", 0.9575, 0.4855, 0.3266], ["O", 0.2938, 0.7162, 0.9547], ["O", 0.4182, 0.9077, 0.993], ["O", 0.7142, 0.5465, 0.9446], ["Zr", 0.149, 0.0642, 0.7319], ["O", 0.0809, 0.6507, 0.7613], ["O", 0.1482, 0.0869, 0.5405], ["O", 0.6949, 0.0224, 0.5481], ["O", 0.5877, 0.8189, 0.2976], ["O", 0.1524, 0.3535, 0.385], ["O", 0.6031, 0.2254, 0.34], ["O", 0.1258, 0.421, 0.7903], ["O", 0.7761, 0.7799, 0.9148], ["O", 0.1845, 0.9725, 0.1077], ["O", 0.4339, 0.2832, 0.1722], ["O", 0.952, 0.3699, 0.9269], ["O", 0.3172, 0.725, 0.6892], ["O", 0.3352, 0.8082, 0.2149], ["O", 0.8784, 0.8354, 0.1986], ["Sn", 0.8587, 0.7134, 0.5637], ["Zr", 0.458, 0.5895, 0.6632], ["O", 0.4103, 0.9376, 0.6562], ["O", 0.3, 0.3112, 0.8773], ["O", 0.0002, 0.9688, 0.6911], ["O", 0.2358, 0.1395, 0.3171], ["Sn", 0.7819, 0.4598, 0.2687], ["O", 0.4982, 0.7315, 0.5295], ["Zr", 0.9435, 0.4381, 0.7482], ["Sn", 0.3074, 0.149, 0.4844], ["Zr", 0.7647, 0.8627, 0.3237], ["Sn", 0.2596, 0.9638, 0.2705], ["O", 0.7279, 0.0359, 0.3019], ["O", 0.5791, 0.3683, 0.9072], ["O", 0.6881, 0.6151, 0.2233], ["O", 0.6769, 0.2816, 0.5656], ["Sn", 0.2059, 0.5938, 0.8675], ["O", 0.828, 0.3006, 0.3439], ["O", 0.4211, 0.5008, 0.056], ["Zr", 0.122, 0.3115, 0.9547], ["Zr", 0.5392, 0.3427, 0.4653], ["O", 0.4752, 0.1581, 0.5336]]}, "structure_after_r2scan": {"lattice_angstrom": [[11.328, -0.178, 0.242], [-0.178, 11.149, 0.148], [0.242, 0.148, 11.331]], "sites_fractional": [["Sn", 0.636, 0.0796, 0.9286], ["O", 0.0766, 0.3251, 0.1542], ["O", 0.3598, 0.3196, 0.4121], ["Sn", 0.3523, 0.8297, 0.5373], ["O", 0.9327, 0.1484, 0.453], ["O", 0.7903, 0.3679, 0.7951], ["O", 0.8798, 0.4789, 0.1053], ["O", 0.1695, 0.4734, 0.9973], ["O", 0.3446, 0.9698, 0.4274], ["O", 0.5281, 0.7009, 0.7988], ["O", 0.629, 0.536, 0.6892], ["O", 0.5091, 0.7289, 0.0905], ["O", 0.6191, 0.0178, 0.1039], ["O", 0.1146, 0.6746, 0.1238], ["Zr", 0.4186, 0.3568, 0.9699], ["Sn", 0.0525, 0.5031, 0.1564], ["Zr", 0.8693, 0.9039, 0.8243], ["O", 0.9564, 0.3867, 0.5888], ["Sn", 0.7059, 0.6675, 0.799], ["Zr", 0.7733, 0.3798, 0.9811], ["O", 0.6977, 0.2178, 0.0317], ["Sn", 0.5003, 0.89, 0.1641], ["Zr", 0.2836, 0.3441, 0.7095], ["O", 0.4672, 0.3705, 0.6548], ["O", 0.5668, 0.9558, 0.8208], ["O", 0.2325, 0.5034, 0.2305], ["O", 0.2512, 0.4959, 0.5973], ["Zr", 0.5614, 0.0533, 0.6505], ["O", 0.8564, 0.5984, 0.7136], ["O", 0.4635, 0.5143, 0.4884], ["O", 0.1881, 0.8518, 0.6168], ["O", 0.3602, 0.4868, 0.8168], ["Zr", 0.3265, 0.6502, 0.1384], ["Sn", 0.6349, 0.3505, 0.7235], ["O", 0.0932, 0.9196, 0.3466], ["Zr", 0.7516, 0.1459, 0.4157], ["O", 0.7713, 0.8087, 0.6861], ["O", 0.2648, 0.6839, 0.4629], ["O", 0.2813, 0.172, 0.6667], ["Zr", 0.2379, 0.2946, 0.2269], ["Sn", 0.3159, 0.0572, 0.0075], ["O", 0.7437, 0.6936, 0.4388], ["Sn", 0.1561, 0.6694, 0.6149], ["Zr", 0.0453, 0.8374, 0.0862], ["Zr", 0.2978, 0.5059, 0.4093], ["Zr", 0.5576, 0.1946, 0.1624], ["O", 0.222, 0.1924, 0.0726], ["Zr", 0.6009, 0.5805, 0.083], ["O", 0.0844, 0.1331, 0.8558], ["O", 0.8831, 0.8699, 0.4579], ["Zr", 0.5738, 0.6424, 0.3855], ["Zr", 0.4189, 0.8419, 0.839], ["Sn", 0.0113, 0.9887, 0.4884], ["Zr", 0.9803, 0.3377, 0.4271], ["O", 0.4704, 0.1655, 0.9851], ["O", 0.8004, 0.0482, 0.8774], ["O", 0.6085, 0.1757, 0.7718], ["O", 0.014, 0.867, 0.9213], ["O", 0.429, 0.5947, 0.2855], ["O", 0.406, 0.0463, 0.1952], ["O", 0.2775, 0.9801, 0.8505], ["O", 0.6485, 0.4698, 0.3845], ["O", 0.6547, 0.4068, 0.14], ["O", 0.0144, 0.656, 0.5242], ["O", 0.9568, 0.5003, 0.3179], ["O", 0.301, 0.7189, 0.9614], ["O", 0.4224, 0.9177, 0.0029], ["O", 0.7126, 0.5545, 0.9452], ["Zr", 0.1517, 0.0315, 0.7331], ["O", 0.0849, 0.6078, 0.7743], ["O", 0.1435, 0.0855, 0.5486], ["O", 0.6937, 0.0287, 0.5452], ["O", 0.5921, 0.825, 0.3029], ["O", 0.1507, 0.3654, 0.3915], ["O", 0.5993, 0.2184, 0.33], ["O", 0.12, 0.3729, 0.7769], ["O", 0.763, 0.7863, 0.913], ["O", 0.1819, 0.9583, 0.1091], ["O", 0.4129, 0.3047, 0.1567], ["O", 0.9497, 0.3616, 0.9271], ["O", 0.315, 0.6961, 0.7213], ["O", 0.3355, 0.8118, 0.2277], ["O", 0.8958, 0.8306, 0.1767], ["Sn", 0.8589, 0.7173, 0.5646], ["Zr", 0.4568, 0.5786, 0.667], ["O", 0.424, 0.9251, 0.6637], ["O", 0.292, 0.2753, 0.8772], ["O", 0.9866, 0.9602, 0.6742], ["O", 0.2277, 0.1415, 0.3238], ["Sn", 0.7828, 0.4682, 0.2624], ["O", 0.4945, 0.7263, 0.5366], ["Zr", 0.9547, 0.4464, 0.7497], ["Sn", 0.3058, 0.144, 0.4847], ["Zr", 0.7791, 0.8463, 0.309], ["Sn", 0.2494, 0.9641, 0.2756], ["O", 0.7676, 0.0209, 0.3008], ["O", 0.5744, 0.3774, 0.896], ["O", 0.6982, 0.6308, 0.2233], ["O", 0.6758, 0.2846, 0.5589], ["Sn", 0.2273, 0.5918, 0.8704], ["O", 0.8267, 0.3076, 0.3353], ["O", 0.4294, 0.5209, 0.0513], ["Zr", 0.1093, 0.2835, 0.9488], ["Zr", 0.5373, 0.3385, 0.4657], ["O", 0.4743, 0.154, 0.5294]]}, "run_times": ["r²SCAN and HSE06 on the channel's crystal in our DFT code (4 atoms): 11 s on 16 vCPUs (Intel Xeon).", "melt, quench and vibrations of the glass with PET-MAD, 6 runs (105 atoms): 2,635 to 2,782 s each on 4 vCPUs (AMD EPYC).", "r²SCAN relaxation of the glass in our DFT code, 6 runs (105 atoms): 156 to 496 s each on 16 vCPUs (AMD EPYC, Intel Xeon).", "levels of the glass in our DFT code, once with HSE06 and twice with dielectric-dependent PBE0, 6 runs (105 atoms): 268 to 823 s each on 16 vCPUs (AMD EPYC, Intel Xeon).", "melt and quench of the insulator on the channel with PET-MAD, 10 runs (282 atoms): 1,412 to 3,982 s each on 16 vCPUs (AMD EPYC).", "r²SCAN relaxation of the stack in our DFT code, 10 runs (372 atoms): 296 to 666 s each on 16 vCPUs (AMD EPYC, Intel Xeon)."]}